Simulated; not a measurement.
{"formula": "BaTiO3", "space_group": "Pm-3m", "property": "the elastic constants, and the bulk, shear and Young's moduli", "method": {"name": "small strains, starting from the crystal as relaxed in LDA", "program": "our DFT code", "run_in": "LDA", "as_run": ["Our DFT code strained the relaxed crystal, in LDA."], "in_general": "The cell is strained slightly along each independent direction, its atoms are relaxed, and the elastic constants are read from the stresses, in the ground state's own method and magnetic order. The moduli are Hill's means for a dense polycrystal at 0 K. They say how a perfect crystal gives at first, and nothing of when it yields or breaks. Our DFT code, VASP or ABINIT gives the forces and stresses, and our own scripts fit the constants to them. Outside our DFT code they also relax the atoms, and they correct VASP's stress for its cutoff."}, "notes": ["Our DFT code strained the relaxed crystal, in LDA."], "structure": {"cell": {"a": 3.935}, "sites": [["Ba", "1a", 0, 0, 0], ["Ti", "1b", 0.5, 0.5, 0.5], ["O", "3c", 0, 0.5, 0.5]], "relaxed_in": "LDA", "starting_structure": "a calculated one from the Materials Project"}, "values": {"bulk_modulus_in_GPa": 196, "shear_modulus_in_GPa": 125, "Young's_modulus_in_GPa": 309}, "notes_on_the_results": {"notes": ["Elastic constants in GPa (atoms relaxed under strains of about 1%): C₁₁ = 349, C₁₂ = 119, C₄₄ = 132.", "A polycrystal, by Hill's mean: bulk modulus 196 GPa, shear modulus 125 GPa, Young's modulus 309 GPa, Poisson's ratio 0.24."]}, "run_times": {"this_calculation": ["Our DFT code, LDA relaxation in a fixed cell for the elastic constants, 2 runs (5 atoms, 500 k-points, 1 step): 3 s each on 4 vCPUs (AMD EPYC)."]}}